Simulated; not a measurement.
{"material": "amorphous Sr₀.₆Zr₀.₄O₁.₀₂N₀.₂₅ on GaN", "family": "amorphous insulators on GaN and silicon carbide", "design": {"channel": "GaN", "host": "Sr", "guest": "Zr", "share": 0.4, "nitrogen": 0.2}, "what": "one periodic stack of amorphous Sr₀.₆Zr₀.₄O₁.₀₂N₀.₂₅ and GaN(0001), with two interfaces", "formula": "Ga120Sr29Zr19H18N134O55", "method": "Quenched from the melt with the learned potential PET-MAD, and partly relaxed in r²SCAN with the channel's inner planes held. The barriers use this stack's line-up, HSE06 edges for the channel, and dielectric-dependent PBE0 edges for the vibrating glass. The channel is two mirrored halves, whose backs are capped with hydrogen and face each other across a gap.", "check_against_measurements": {"summary": "Barriers for holes were compared with 18 photoemission values from three groups, mostly of simple oxides on GaN. A change of insulator within one group's values was 0.63 eV off, against 1.03 eV for predicting no change, but among the metal oxides alone it was hardly better than predicting no change. Barriers for electrons failed the same check (1.6 eV off, no better than no change), and oxynitrides, the interface's own dipole and the other properties are unchecked.", "properties": {"barrier for holes": {"bar": "missed, with an error in a change of 0.63 eV, where 0.5 was allowed and predicting no change gives 1.03", "least_change_taken_as_resolved": "0.65 eV"}}, "failed": {"barrier for electrons": "an error in a change of 1.63 eV, against a bar of 0.50 and 1.60 for predicting no change"}}, "known_limit": "Against 12 measured cases on GaN and SiC, ten of this method's conduction edges were within about 0.8 eV, as often high as low. MgO's was about 3 eV too low, and that of an oxide of Al and Ti 1.5 eV too high. So a change in the barrier for electrons between insulators was no better than predicting none.", "caveats": ["By our own rule, a cell is partly crystallised if its cations' strongest Bragg peak is over half a perfect crystal's. Glassy ones have 0.15 to 0.4 of it, and some lie between.", "The hybrid's gaps of these glasses can miss those of real films by about 2 eV either way. Silica's is 9.9 eV against a measured 8.9 (Afanas'ev and Stesmans, 2000), and MgO's barriers on GaN are 2.3 eV for holes and 0.1 for electrons, against a measured 1.2 and 2.8 (Supardan and colleagues, 2019)."], "quench_ps": 13.8, "partly_crystallised": false, "strongest_bragg_peak_of_the_cations": 0.332, "barriers_ev": {"electrons": 0.855, "holes": -0.192}, "r2scan_gap_at_one_k_point_ev": 1.512, "largest_force_left_ev_angstrom": 0.158, "structure_from_learned_potential": {"lattice_angstrom": [[9.567, 5.524, 0.0], [-9.567, 5.524, 0.0], [0.0, 0.0, 50.993]], "sites_fractional": [["Ga", 0.9977, 0.5089, 0.5514], ["Ga", 0.1648, 0.8347, 0.5436], ["Ga", 0.9989, 0.9989, 0.5518], ["Ga", 0.1786, 0.3385, 0.5515], ["Ga", 0.3397, 0.6703, 0.5511], ["Ga", 0.331, 0.1617, 0.5538], ["Ga", 0.5223, 0.5168, 0.5527], ["Ga", 0.6727, 0.8499, 0.5496], ["Ga", 0.5047, 0.0044, 0.5397], ["Ga", 0.6705, 0.331, 0.5527], ["Ga", 0.8051, 0.6541, 0.5538], ["Ga", 0.8532, 0.1803, 0.552], ["N", 0.1699, 0.6693, 0.5382], ["N", 0.3339, 0.0011, 0.536], ["N", 0.1678, 0.1646, 0.5386], ["N", 0.3462, 0.5069, 0.5388], ["N", 0.5015, 0.8359, 0.5362], ["N", 0.5008, 0.3326, 0.5405], ["N", 0.6692, 0.6848, 0.5355], ["N", 0.8413, 0.0106, 0.5373], ["N", 0.677, 0.1697, 0.5375], ["N", 0.8282, 0.5011, 0.5383], ["N", 0.9918, 0.8255, 0.5394], ["N", 0.014, 0.3491, 0.5381], ["Ga", 0.1668, 0.6644, 0.4989], ["Ga", 0.3321, 0.0018, 0.4972], ["Ga", 0.1666, 0.1665, 0.5002], ["Ga", 0.3357, 0.5002, 0.5003], ["Ga", 0.5005, 0.8301, 0.4979], ["Ga", 0.4999, 0.3336, 0.501], ["Ga", 0.6667, 0.6681, 0.4986], ["Ga", 0.8344, 0.0015, 0.4995], ["Ga", 0.6725, 0.1715, 0.4985], ["Ga", 0.8326, 0.5008, 0.5001], ["Ga", 0.9952, 0.8317, 0.4996], ["Ga", 0.0027, 0.3356, 0.4999], ["N", 0.0, 0.5, 0.4867], ["N", 0.1667, 0.8333, 0.4867], ["N", 0.0, 0.0, 0.4867], ["N", 0.1667, 0.3333, 0.4867], ["N", 0.3333, 0.6667, 0.4867], ["N", 0.3333, 0.1667, 0.4867], ["N", 0.5, 0.5, 0.4867], ["N", 0.6667, 0.8333, 0.4867], ["N", 0.5, 0.0, 0.4867], ["N", 0.6667, 0.3333, 0.4867], ["N", 0.8333, 0.6667, 0.4867], ["N", 0.8333, 0.1667, 0.4867], ["Ga", 0.0, 0.5, 0.4484], ["Ga", 0.1667, 0.8333, 0.4484], ["Ga", 0.0, 0.0, 0.4484], ["Ga", 0.1667, 0.3333, 0.4484], ["Ga", 0.3333, 0.6667, 0.4484], ["Ga", 0.3333, 0.1667, 0.4484], ["Ga", 0.5, 0.5, 0.4484], ["Ga", 0.6667, 0.8333, 0.4484], ["Ga", 0.5, 0.0, 0.4484], ["Ga", 0.6667, 0.3333, 0.4484], ["Ga", 0.8333, 0.6667, 0.4484], ["Ga", 0.8333, 0.1667, 0.4484], ["N", 0.1667, 0.6667, 0.4358], ["N", 0.3333, 1.0, 0.4358], ["N", 0.1667, 0.1667, 0.4358], ["N", 0.3333, 0.5, 0.4358], ["N", 0.5, 0.8333, 0.4358], ["N", 0.5, 0.3333, 0.4358], ["N", 0.6667, 0.6667, 0.4358], ["N", 0.8333, 1.0, 0.4358], ["N", 0.6667, 0.1667, 0.4358], ["N", 0.8333, 0.5, 0.4358], ["N", 0.0, 0.8333, 0.4358], ["N", 1.0, 0.3333, 0.4358], ["Ga", 0.1667, 0.6667, 0.3974], ["Ga", 0.3333, 1.0, 0.3974], ["Ga", 0.1667, 0.1667, 0.3974], ["Ga", 0.3333, 0.5, 0.3974], ["Ga", 0.5, 0.8333, 0.3974], ["Ga", 0.5, 0.3333, 0.3974], ["Ga", 0.6667, 0.6667, 0.3974], ["Ga", 0.8333, 1.0, 0.3974], ["Ga", 0.6667, 0.1667, 0.3974], ["Ga", 0.8333, 0.5, 0.3974], ["Ga", 0.0, 0.8333, 0.3974], ["Ga", 1.0, 0.3333, 0.3974], ["N", 0.0, 0.5, 0.3849], ["N", 0.1667, 0.8333, 0.3849], ["N", 0.0, 0.0, 0.3849], ["N", 0.1667, 0.3333, 0.3849], ["N", 0.3333, 0.6667, 0.3849], ["N", 0.3333, 0.1667, 0.3849], ["N", 0.5, 0.5, 0.3849], ["N", 0.6667, 0.8333, 0.3849], ["N", 0.5, 0.0, 0.3849], ["N", 0.6667, 0.3333, 0.3849], ["N", 0.8333, 0.6667, 0.3849], ["N", 0.8333, 0.1667, 0.3849], ["Ga", 0.0, 0.5, 0.3465], ["Ga", 0.1667, 0.8333, 0.3465], ["Ga", 0.0, 0.0, 0.3465], ["Ga", 0.1667, 0.3333, 0.3465], ["Ga", 0.3333, 0.6667, 0.3465], ["Ga", 0.3333, 0.1667, 0.3465], ["Ga", 0.5, 0.5, 0.3465], ["Ga", 0.6667, 0.8333, 0.3465], ["Ga", 0.5, 0.0, 0.3465], ["Ga", 0.6667, 0.3333, 0.3465], ["Ga", 0.8333, 0.6667, 0.3465], ["Ga", 0.8333, 0.1667, 0.3465], ["N", 0.1667, 0.6667, 0.3339], ["N", 0.3333, 1.0, 0.3339], ["N", 0.1667, 0.1667, 0.3339], ["N", 0.3333, 0.5, 0.3339], ["N", 0.5, 0.8333, 0.3339], ["N", 0.5, 0.3333, 0.3339], ["N", 0.6667, 0.6667, 0.3339], ["N", 0.8333, 1.0, 0.3339], ["N", 0.6667, 0.1667, 0.3339], ["N", 0.8333, 0.5, 0.3339], ["N", 0.0, 0.8333, 0.3339], ["N", 1.0, 0.3333, 0.3339], ["H", 0.3333, 1.0, 0.3139], ["H", 0.1667, 0.1667, 0.3139], ["H", 0.3333, 0.5, 0.3139], ["H", 0.5, 0.8333, 0.3139], ["H", 0.6667, 0.6667, 0.3139], ["H", 0.6667, 0.1667, 0.3139], ["H", 0.8333, 0.5, 0.3139], ["H", 0.0, 0.8333, 0.3139], ["H", 1.0, 0.3333, 0.3139], ["Ga", 0.9919, 0.4982, 0.0002], ["Ga", 0.174, 0.8354, 0.9967], ["Ga", 0.9992, 0.0037, 0.0053], ["Ga", 0.1626, 0.342, 0.9978], ["Ga", 0.3334, 0.6673, 0.008], ["Ga", 0.3334, 0.1684, 0.9972], ["Ga", 0.5078, 0.5075, 1.0], ["Ga", 0.666, 0.833, 0.0012], ["Ga", 0.5079, 0.0038, 0.9946], ["Ga", 0.6675, 0.3351, 0.0064], ["Ga", 0.8312, 0.675, 0.9984], ["Ga", 0.8401, 0.1683, 0.9996], ["N", 0.1627, 0.6649, 0.0122], ["N", 0.3388, 0.0031, 0.0103], ["N", 0.1673, 0.1746, 0.011], ["N", 0.3349, 0.4993, 0.0127], ["N", 0.4997, 0.8372, 0.0128], ["N", 0.4987, 0.3346, 0.0122], ["N", 0.6688, 0.6705, 0.0141], ["N", 0.8315, 0.9987, 0.0143], ["N", 0.6708, 0.1683, 0.012], ["N", 0.8313, 0.5079, 0.0129], ["N", 0.0066, 0.8374, 0.0113], ["N", 0.0005, 0.3384, 0.0134], ["Ga", 0.1641, 0.6667, 0.0514], ["Ga", 0.3348, 0.0004, 0.0491], ["Ga", 0.1684, 0.1692, 0.0506], ["Ga", 0.3333, 0.4977, 0.0515], ["Ga", 0.5022, 0.8365, 0.0515], ["Ga", 0.4982, 0.3331, 0.0512], ["Ga", 0.6674, 0.6672, 0.0514], ["Ga", 0.8325, 0.9999, 0.0521], ["Ga", 0.6668, 0.1646, 0.0509], ["Ga", 0.8342, 0.5024, 0.0516], ["Ga", 0.0011, 0.8326, 0.0506], ["Ga", 0.0003, 0.3337, 0.051], ["N", 0.0, 0.5, 0.0635], ["N", 0.1667, 0.8333, 0.0635], ["N", 0.0, 0.0, 0.0635], ["N", 0.1667, 0.3333, 0.0635], ["N", 0.3333, 0.6667, 0.0635], ["N", 0.3333, 0.1667, 0.0635], ["N", 0.5, 0.5, 0.0635], ["N", 0.6667, 0.8333, 0.0635], ["N", 0.5, 0.0, 0.0635], ["N", 0.6667, 0.3333, 0.0635], ["N", 0.8333, 0.6667, 0.0635], ["N", 0.8333, 0.1667, 0.0635], ["Ga", 0.0, 0.5, 0.1019], ["Ga", 0.1667, 0.8333, 0.1019], ["Ga", 0.0, 0.0, 0.1019], ["Ga", 0.1667, 0.3333, 0.1019], ["Ga", 0.3333, 0.6667, 0.1019], ["Ga", 0.3333, 0.1667, 0.1019], ["Ga", 0.5, 0.5, 0.1019], ["Ga", 0.6667, 0.8333, 0.1019], ["Ga", 0.5, 0.0, 0.1019], ["Ga", 0.6667, 0.3333, 0.1019], ["Ga", 0.8333, 0.6667, 0.1019], ["Ga", 0.8333, 0.1667, 0.1019], ["N", 0.1667, 0.6667, 0.1144], ["N", 0.3333, 1.0, 0.1144], ["N", 0.1667, 0.1667, 0.1144], ["N", 0.3333, 0.5, 0.1144], ["N", 0.5, 0.8333, 0.1144], ["N", 0.5, 0.3333, 0.1144], ["N", 0.6667, 0.6667, 0.1144], ["N", 0.8333, 1.0, 0.1144], ["N", 0.6667, 0.1667, 0.1144], ["N", 0.8333, 0.5, 0.1144], ["N", 0.0, 0.8333, 0.1144], ["N", 1.0, 0.3333, 0.1144], ["Ga", 0.1667, 0.6667, 0.1528], ["Ga", 0.3333, 1.0, 0.1528], ["Ga", 0.1667, 0.1667, 0.1528], ["Ga", 0.3333, 0.5, 0.1528], ["Ga", 0.5, 0.8333, 0.1528], ["Ga", 0.5, 0.3333, 0.1528], ["Ga", 0.6667, 0.6667, 0.1528], ["Ga", 0.8333, 1.0, 0.1528], ["Ga", 0.6667, 0.1667, 0.1528], ["Ga", 0.8333, 0.5, 0.1528], ["Ga", 0.0, 0.8333, 0.1528], ["Ga", 1.0, 0.3333, 0.1528], ["N", 0.0, 0.5, 0.1653], ["N", 0.1667, 0.8333, 0.1653], ["N", 0.0, 0.0, 0.1653], ["N", 0.1667, 0.3333, 0.1653], ["N", 0.3333, 0.6667, 0.1653], ["N", 0.3333, 0.1667, 0.1653], ["N", 0.5, 0.5, 0.1653], ["N", 0.6667, 0.8333, 0.1653], ["N", 0.5, 0.0, 0.1653], ["N", 0.6667, 0.3333, 0.1653], ["N", 0.8333, 0.6667, 0.1653], ["N", 0.8333, 0.1667, 0.1653], ["Ga", 0.0, 0.5, 0.2037], ["Ga", 0.1667, 0.8333, 0.2037], ["Ga", 0.0, 0.0, 0.2037], ["Ga", 0.1667, 0.3333, 0.2037], ["Ga", 0.3333, 0.6667, 0.2037], ["Ga", 0.3333, 0.1667, 0.2037], ["Ga", 0.5, 0.5, 0.2037], ["Ga", 0.6667, 0.8333, 0.2037], ["Ga", 0.5, 0.0, 0.2037], ["Ga", 0.6667, 0.3333, 0.2037], ["Ga", 0.8333, 0.6667, 0.2037], ["Ga", 0.8333, 0.1667, 0.2037], ["N", 0.1667, 0.6667, 0.2163], ["N", 0.3333, 1.0, 0.2163], ["N", 0.1667, 0.1667, 0.2163], ["N", 0.3333, 0.5, 0.2163], ["N", 0.5, 0.8333, 0.2163], ["N", 0.5, 0.3333, 0.2163], ["N", 0.6667, 0.6667, 0.2163], ["N", 0.8333, 1.0, 0.2163], ["N", 0.6667, 0.1667, 0.2163], ["N", 0.8333, 0.5, 0.2163], ["N", 0.0, 0.8333, 0.2163], ["N", 1.0, 0.3333, 0.2163], ["H", 0.3333, 1.0, 0.2363], ["H", 0.1667, 0.1667, 0.2363], ["H", 0.3333, 0.5, 0.2363], ["H", 0.5, 0.8333, 0.2363], ["H", 0.6667, 0.6667, 0.2363], ["H", 0.6667, 0.1667, 0.2363], ["H", 0.8333, 0.5, 0.2363], ["H", 0.0, 0.8333, 0.2363], ["H", 1.0, 0.3333, 0.2363], ["N", 0.3243, 0.1008, 0.5889], ["Zr", 0.8428, 0.029, 0.6065], ["N", 0.214, 0.7921, 0.8483], ["O", 0.5282, 0.5343, 0.965], ["O", 0.7666, 0.6582, 0.668], ["O", 0.0366, 0.9092, 0.8192], ["Zr", 0.1224, 0.63, 0.878], ["O", 0.979, 0.5411, 0.5872], ["N", 0.0737, 0.4425, 0.6329], ["O", 0.7369, 0.142, 0.6307], ["O", 0.2684, 0.9681, 0.751], ["N", 0.3195, 0.0797, 0.8519], ["O", 0.1412, 0.402, 0.7956], ["Sr", 0.3152, 0.6833, 0.9377], ["Zr", 0.6256, 0.0174, 0.815], ["Zr", 0.4246, 0.2409, 0.8762], ["O", 0.8299, 0.2968, 0.6873], ["O", 0.6802, 0.2889, 0.5874], ["Sr", 0.0537, 0.4205, 0.7484], ["O", 0.1205, 0.1624, 0.6361], ["O", 0.1714, 0.402, 0.9628], ["Zr", 0.9831, 0.3508, 0.9426], ["O", 0.9078, 0.5012, 0.863], ["O", 0.8255, 0.698, 0.9634], ["Sr", 0.0561, 0.5142, 0.6809], ["Sr", 0.4657, 0.584, 0.8721], ["Sr", 0.5096, 0.34, 0.6067], ["Zr", 0.7954, 0.5987, 0.8756], ["Zr", 0.1459, 0.0281, 0.6105], ["N", 0.5548, 0.9263, 0.8526], ["O", 0.7805, 0.4187, 0.6384], ["Sr", 0.0634, 0.8037, 0.726], ["Sr", 0.0312, 0.1455, 0.8177], ["O", 0.0007, 0.7546, 0.8842], ["Sr", 0.3219, 0.6806, 0.8203], ["O", 0.1103, 0.8564, 0.6297], ["O", 0.0409, 0.0545, 0.8666], ["Zr", 0.7445, 0.1164, 0.7107], ["O", 0.7387, 0.5908, 0.9121], ["Sr", 0.1939, 0.6939, 0.615], ["N", 0.085, 0.506, 0.9135], ["Sr", 0.5573, 0.3536, 0.8139], ["O", 0.3292, 0.1798, 0.9621], ["Sr", 0.2676, 0.9962, 0.7981], ["O", 0.438, 0.9007, 0.7955], ["N", 0.9133, 0.2175, 0.5878], ["Zr", 0.7492, 0.5535, 0.7584], ["Sr", 0.5364, 0.6979, 0.6117], ["O", 0.1869, 0.8077, 0.9617], ["Sr", 0.4797, 0.8179, 0.6812], ["O", 0.9284, 0.1828, 0.7323], ["Sr", 0.3572, 0.0152, 0.9371], ["Zr", 0.8385, 0.8575, 0.6745], ["O", 0.033, 0.9414, 0.6901], ["Sr", 0.7915, 0.9548, 0.7543], ["O", 0.559, 0.084, 0.6888], ["O", 0.3284, 0.5625, 0.7561], ["O", 0.2937, 0.8078, 0.9005], ["O", 0.4766, 0.6173, 0.9189], ["Sr", 0.7901, 0.9552, 0.8723], ["Zr", 0.8828, 0.3589, 0.6095], ["O", 0.6186, 0.0378, 0.742], ["O", 0.2392, 0.345, 0.5855], ["Zr", 0.3812, 0.4822, 0.7233], ["Sr", 0.0892, 0.2985, 0.8811], ["O", 0.6717, 0.2192, 0.8194], ["Sr", 0.0948, 0.1909, 0.6953], ["O", 0.3601, 0.703, 0.5859], ["O", 0.6023, 0.4052, 0.8625], ["O", 0.3972, 0.4695, 0.6344], ["O", 0.3521, 0.2998, 0.7054], ["Sr", 0.9771, 0.6682, 0.9357], ["N", 0.9725, 0.9664, 0.5884], ["Zr", 0.3895, 0.9353, 0.8684], ["O", 0.6689, 0.8364, 0.9657], ["Sr", 0.4431, 0.1892, 0.7338], ["O", 0.7753, 0.5272, 0.796], ["O", 0.7962, 0.8828, 0.6365], ["N", 0.8855, 0.1576, 0.9652], ["O", 0.8298, 0.7562, 0.7583], ["Zr", 0.1961, 0.3607, 0.6223], ["Sr", 0.8531, 0.6722, 0.6208], ["Zr", 0.6635, 0.693, 0.9384], ["O", 0.1848, 0.4319, 0.7092], ["O", 0.94, 0.4714, 0.9651], ["Sr", 0.5328, 0.4549, 0.6702], ["O", 0.2348, 0.7688, 0.6993], ["Sr", 0.295, 0.9671, 0.6676], ["O", 0.842, 0.1968, 0.9144], ["Zr", 0.343, 0.4325, 0.7862], ["Zr", 0.6763, 0.2286, 0.6585], ["N", 0.5176, 0.4423, 0.7555], ["Zr", 0.7241, 0.0231, 0.9426], ["Sr", 0.9178, 0.4002, 0.8197], ["O", 0.3241, 0.3285, 0.8915], ["O", 0.4929, 0.2152, 0.6482], ["O", 0.4882, 0.1266, 0.8956], ["Sr", 0.3457, 0.374, 0.9387], ["O", 0.7373, 0.7168, 0.8571], ["N", 0.7796, 0.9836, 0.8025], ["Sr", 0.5134, 0.0221, 0.6043], ["O", 0.9042, 0.5389, 0.7404], ["O", 0.4057, 0.8575, 0.6396], ["Sr", 0.7829, 0.7588, 0.8095], ["O", 0.6695, 0.9119, 0.5851], ["Zr", 0.1025, 0.921, 0.8554], ["Sr", 0.3936, 0.8411, 0.7486], ["O", 0.4989, 0.6185, 0.6982], ["N", 0.6609, 0.5809, 0.5837], ["O", 0.2231, 0.5395, 0.8609], ["N", 0.5442, 0.0048, 0.9588], ["O", 0.9103, 0.2222, 0.8491], ["N", 0.7484, 0.9475, 0.6962], ["Sr", 0.7422, 0.2468, 0.8751], ["O", 0.46, 0.5493, 0.8151], ["O", 0.3023, 0.2412, 0.7969], ["O", 0.7366, 0.8799, 0.9173]]}, "structure_after_r2scan": {"lattice_angstrom": [[9.567, 5.524, 0.0], [-9.567, 5.524, 0.0], [0.0, 0.0, 50.993]], "sites_fractional": [["Ga", 0.9951, 0.5051, 0.5516], ["Ga", 0.1648, 0.8347, 0.5449], ["Ga", 0.9966, 0.9955, 0.5522], ["Ga", 0.1771, 0.3375, 0.5515], ["Ga", 0.3379, 0.6704, 0.5513], ["Ga", 0.3264, 0.1572, 0.5532], ["Ga", 0.5198, 0.513, 0.5528], ["Ga", 0.6697, 0.8454, 0.5497], ["Ga", 0.5044, 0.0037, 0.5405], ["Ga", 0.6689, 0.329, 0.5524], ["Ga", 0.803, 0.6513, 0.5538], ["Ga", 0.8513, 0.1766, 0.5522], ["N", 0.1671, 0.6674, 0.5385], ["N", 0.3337, 0.9994, 0.5357], ["N", 0.1647, 0.1631, 0.5386], ["N", 0.345, 0.5067, 0.5389], ["N", 0.5003, 0.8348, 0.5362], ["N", 0.4984, 0.3294, 0.5403], ["N", 0.6674, 0.6816, 0.5355], ["N", 0.8386, 0.0069, 0.5375], ["N", 0.6765, 0.1684, 0.5373], ["N", 0.8271, 0.4994, 0.5383], ["N", 0.9911, 0.8238, 0.5392], ["N", 0.012, 0.3465, 0.5383], ["Ga", 0.1664, 0.6647, 0.4994], ["Ga", 0.3321, 0.0014, 0.4974], ["Ga", 0.166, 0.1662, 0.5004], ["Ga", 0.3358, 0.5004, 0.5005], ["Ga", 0.5003, 0.8304, 0.4981], ["Ga", 0.4995, 0.333, 0.5011], ["Ga", 0.6668, 0.668, 0.4988], ["Ga", 0.8342, 0.0012, 0.4997], ["Ga", 0.672, 0.1709, 0.4987], ["Ga", 0.8324, 0.5007, 0.5002], ["Ga", 0.9954, 0.8315, 0.5], ["Ga", 0.0024, 0.3354, 0.5001], ["N", 0.0, 0.5, 0.4867], ["N", 0.1667, 0.8333, 0.4867], ["N", 0.0, 0.0, 0.4867], ["N", 0.1667, 0.3333, 0.4867], ["N", 0.3333, 0.6667, 0.4867], ["N", 0.3333, 0.1667, 0.4867], ["N", 0.5, 0.5, 0.4867], ["N", 0.6667, 0.8333, 0.4867], ["N", 0.5, 0.0, 0.4867], ["N", 0.6667, 0.3333, 0.4867], ["N", 0.8333, 0.6667, 0.4867], ["N", 0.8333, 0.1667, 0.4867], ["Ga", 0.0, 0.5, 0.4484], ["Ga", 0.1667, 0.8333, 0.4484], ["Ga", 0.0, 0.0, 0.4484], ["Ga", 0.1667, 0.3333, 0.4484], ["Ga", 0.3333, 0.6667, 0.4484], ["Ga", 0.3333, 0.1667, 0.4484], ["Ga", 0.5, 0.5, 0.4484], ["Ga", 0.6667, 0.8333, 0.4484], ["Ga", 0.5, 0.0, 0.4484], ["Ga", 0.6667, 0.3333, 0.4484], ["Ga", 0.8333, 0.6667, 0.4484], ["Ga", 0.8333, 0.1667, 0.4484], ["N", 0.1667, 0.6667, 0.4358], ["N", 0.3333, 1.0, 0.4358], ["N", 0.1667, 0.1667, 0.4358], ["N", 0.3333, 0.5, 0.4358], ["N", 0.5, 0.8333, 0.4358], ["N", 0.5, 0.3333, 0.4358], ["N", 0.6667, 0.6667, 0.4358], ["N", 0.8333, 1.0, 0.4358], ["N", 0.6667, 0.1667, 0.4358], ["N", 0.8333, 0.5, 0.4358], ["N", 0.0, 0.8333, 0.4358], ["N", 1.0, 0.3333, 0.4358], ["Ga", 0.1667, 0.6667, 0.3974], ["Ga", 0.3333, 1.0, 0.3974], ["Ga", 0.1667, 0.1667, 0.3974], ["Ga", 0.3333, 0.5, 0.3974], ["Ga", 0.5, 0.8333, 0.3974], ["Ga", 0.5, 0.3333, 0.3974], ["Ga", 0.6667, 0.6667, 0.3974], ["Ga", 0.8333, 1.0, 0.3974], ["Ga", 0.6667, 0.1667, 0.3974], ["Ga", 0.8333, 0.5, 0.3974], ["Ga", 0.0, 0.8333, 0.3974], ["Ga", 1.0, 0.3333, 0.3974], ["N", 0.0, 0.5, 0.3849], ["N", 0.1667, 0.8333, 0.3849], ["N", 0.0, 0.0, 0.3849], ["N", 0.1667, 0.3333, 0.3849], ["N", 0.3333, 0.6667, 0.3849], ["N", 0.3333, 0.1667, 0.3849], ["N", 0.5, 0.5, 0.3849], ["N", 0.6667, 0.8333, 0.3849], ["N", 0.5, 0.0, 0.3849], ["N", 0.6667, 0.3333, 0.3849], ["N", 0.8333, 0.6667, 0.3849], ["N", 0.8333, 0.1667, 0.3849], ["Ga", 0.0, 0.5, 0.3465], ["Ga", 0.1667, 0.8333, 0.3465], ["Ga", 0.0, 0.0, 0.3465], ["Ga", 0.1667, 0.3333, 0.3465], ["Ga", 0.3333, 0.6667, 0.3465], ["Ga", 0.3333, 0.1667, 0.3465], ["Ga", 0.5, 0.5, 0.3465], ["Ga", 0.6667, 0.8333, 0.3465], ["Ga", 0.5, 0.0, 0.3465], ["Ga", 0.6667, 0.3333, 0.3465], ["Ga", 0.8333, 0.6667, 0.3465], ["Ga", 0.8333, 0.1667, 0.3465], ["N", 0.1667, 0.6667, 0.3339], ["N", 0.3333, 1.0, 0.3339], ["N", 0.1667, 0.1667, 0.3339], ["N", 0.3333, 0.5, 0.3339], ["N", 0.5, 0.8333, 0.3339], ["N", 0.5, 0.3333, 0.3339], ["N", 0.6667, 0.6667, 0.3339], ["N", 0.8333, 1.0, 0.3339], ["N", 0.6667, 0.1667, 0.3339], ["N", 0.8333, 0.5, 0.3339], ["N", 0.0, 0.8333, 0.3339], ["N", 1.0, 0.3333, 0.3339], ["H", 0.3333, 1.0, 0.3139], ["H", 0.1667, 0.1667, 0.3139], ["H", 0.3333, 0.5, 0.3139], ["H", 0.5, 0.8333, 0.3139], ["H", 0.6667, 0.6667, 0.3139], ["H", 0.6667, 0.1667, 0.3139], ["H", 0.8333, 0.5, 0.3139], ["H", 0.0, 0.8333, 0.3139], ["H", 1.0, 0.3333, 0.3139], ["Ga", 0.9893, 0.492, 0.0004], ["Ga", 0.1692, 0.8316, 0.9963], ["Ga", 0.9873, 0.0178, 0.9968], ["Ga", 0.1658, 0.339, 0.9983], ["Ga", 0.3296, 0.6658, 0.0079], ["Ga", 0.3292, 0.1603, 0.9974], ["Ga", 0.5057, 0.5016, 1.0], ["Ga", 0.6609, 0.8251, 0.0019], ["Ga", 0.5117, 0.0025, 0.9957], ["Ga", 0.6677, 0.3342, 0.0055], ["Ga", 0.8328, 0.6757, 0.998], ["Ga", 0.8387, 0.1583, 0.9999], ["N", 0.1581, 0.6605, 0.0126], ["N", 0.3383, 0.9972, 0.0104], ["N", 0.1656, 0.171, 0.0107], ["N", 0.3357, 0.4999, 0.0127], ["N", 0.497, 0.8332, 0.0132], ["N", 0.4966, 0.3288, 0.0122], ["N", 0.667, 0.6637, 0.014], ["N", 0.8222, 0.9895, 0.0155], ["N", 0.6741, 0.1694, 0.0121], ["N", 0.8314, 0.5066, 0.0127], ["N", 0.0048, 0.8451, 0.0091], ["N", 0.9998, 0.3329, 0.0131], ["Ga", 0.1632, 0.6666, 0.0514], ["Ga", 0.3343, 0.9993, 0.0491], ["Ga", 0.1657, 0.1664, 0.0496], ["Ga", 0.3333, 0.4975, 0.0514], ["Ga", 0.5021, 0.8361, 0.0515], ["Ga", 0.4977, 0.332, 0.0509], ["Ga", 0.6676, 0.6666, 0.0512], ["Ga", 0.8331, 0.9988, 0.052], ["Ga", 0.6677, 0.1651, 0.0508], ["Ga", 0.8341, 0.5028, 0.0512], ["Ga", 0.001, 0.8367, 0.0487], ["Ga", 0.0002, 0.333, 0.0508], ["N", 0.0, 0.5, 0.0635], ["N", 0.1667, 0.8333, 0.0635], ["N", 0.0, 0.0, 0.0635], ["N", 0.1667, 0.3333, 0.0635], ["N", 0.3333, 0.6667, 0.0635], ["N", 0.3333, 0.1667, 0.0635], ["N", 0.5, 0.5, 0.0635], ["N", 0.6667, 0.8333, 0.0635], ["N", 0.5, 0.0, 0.0635], ["N", 0.6667, 0.3333, 0.0635], ["N", 0.8333, 0.6667, 0.0635], ["N", 0.8333, 0.1667, 0.0635], ["Ga", 0.0, 0.5, 0.1019], ["Ga", 0.1667, 0.8333, 0.1019], ["Ga", 0.0, 0.0, 0.1019], ["Ga", 0.1667, 0.3333, 0.1019], ["Ga", 0.3333, 0.6667, 0.1019], ["Ga", 0.3333, 0.1667, 0.1019], ["Ga", 0.5, 0.5, 0.1019], ["Ga", 0.6667, 0.8333, 0.1019], ["Ga", 0.5, 0.0, 0.1019], ["Ga", 0.6667, 0.3333, 0.1019], ["Ga", 0.8333, 0.6667, 0.1019], ["Ga", 0.8333, 0.1667, 0.1019], ["N", 0.1667, 0.6667, 0.1144], ["N", 0.3333, 1.0, 0.1144], ["N", 0.1667, 0.1667, 0.1144], ["N", 0.3333, 0.5, 0.1144], ["N", 0.5, 0.8333, 0.1144], ["N", 0.5, 0.3333, 0.1144], ["N", 0.6667, 0.6667, 0.1144], ["N", 0.8333, 1.0, 0.1144], ["N", 0.6667, 0.1667, 0.1144], ["N", 0.8333, 0.5, 0.1144], ["N", 0.0, 0.8333, 0.1144], ["N", 1.0, 0.3333, 0.1144], ["Ga", 0.1667, 0.6667, 0.1528], ["Ga", 0.3333, 1.0, 0.1528], ["Ga", 0.1667, 0.1667, 0.1528], ["Ga", 0.3333, 0.5, 0.1528], ["Ga", 0.5, 0.8333, 0.1528], ["Ga", 0.5, 0.3333, 0.1528], ["Ga", 0.6667, 0.6667, 0.1528], ["Ga", 0.8333, 1.0, 0.1528], ["Ga", 0.6667, 0.1667, 0.1528], ["Ga", 0.8333, 0.5, 0.1528], ["Ga", 0.0, 0.8333, 0.1528], ["Ga", 1.0, 0.3333, 0.1528], ["N", 0.0, 0.5, 0.1653], ["N", 0.1667, 0.8333, 0.1653], ["N", 0.0, 0.0, 0.1653], ["N", 0.1667, 0.3333, 0.1653], ["N", 0.3333, 0.6667, 0.1653], ["N", 0.3333, 0.1667, 0.1653], ["N", 0.5, 0.5, 0.1653], ["N", 0.6667, 0.8333, 0.1653], ["N", 0.5, 0.0, 0.1653], ["N", 0.6667, 0.3333, 0.1653], ["N", 0.8333, 0.6667, 0.1653], ["N", 0.8333, 0.1667, 0.1653], ["Ga", 0.0, 0.5, 0.2037], ["Ga", 0.1667, 0.8333, 0.2037], ["Ga", 0.0, 0.0, 0.2037], ["Ga", 0.1667, 0.3333, 0.2037], ["Ga", 0.3333, 0.6667, 0.2037], ["Ga", 0.3333, 0.1667, 0.2037], ["Ga", 0.5, 0.5, 0.2037], ["Ga", 0.6667, 0.8333, 0.2037], ["Ga", 0.5, 0.0, 0.2037], ["Ga", 0.6667, 0.3333, 0.2037], ["Ga", 0.8333, 0.6667, 0.2037], ["Ga", 0.8333, 0.1667, 0.2037], ["N", 0.1667, 0.6667, 0.2163], ["N", 0.3333, 1.0, 0.2163], ["N", 0.1667, 0.1667, 0.2163], ["N", 0.3333, 0.5, 0.2163], ["N", 0.5, 0.8333, 0.2163], ["N", 0.5, 0.3333, 0.2163], ["N", 0.6667, 0.6667, 0.2163], ["N", 0.8333, 1.0, 0.2163], ["N", 0.6667, 0.1667, 0.2163], ["N", 0.8333, 0.5, 0.2163], ["N", 0.0, 0.8333, 0.2163], ["N", 1.0, 0.3333, 0.2163], ["H", 0.3333, 1.0, 0.2363], ["H", 0.1667, 0.1667, 0.2363], ["H", 0.3333, 0.5, 0.2363], ["H", 0.5, 0.8333, 0.2363], ["H", 0.6667, 0.6667, 0.2363], ["H", 0.6667, 0.1667, 0.2363], ["H", 0.8333, 0.5, 0.2363], ["H", 0.0, 0.8333, 0.2363], ["H", 1.0, 0.3333, 0.2363], ["N", 0.3107, 0.0879, 0.5878], ["Zr", 0.8318, 0.014, 0.6068], ["N", 0.1907, 0.7456, 0.8484], ["O", 0.5223, 0.5092, 0.9648], ["O", 0.7072, 0.6214, 0.662], ["O", 0.0124, 0.8599, 0.8196], ["Zr", 0.1027, 0.5886, 0.8779], ["O", 0.9706, 0.524, 0.5876], ["N", 0.0582, 0.4201, 0.6335], ["O", 0.7231, 0.1148, 0.6292], ["O", 0.2341, 0.9096, 0.7512], ["N", 0.299, 0.0345, 0.8514], ["O", 0.1047, 0.3423, 0.7973], ["Sr", 0.306, 0.6462, 0.9368], ["Zr", 0.595, 0.9601, 0.8146], ["Zr", 0.4055, 0.1956, 0.8757], ["O", 0.8171, 0.2388, 0.6849], ["O", 0.6773, 0.2843, 0.587], ["Sr", 0.0154, 0.36, 0.7494], ["O", 0.1129, 0.144, 0.6362], ["O", 0.1783, 0.392, 0.9629], ["Zr", 0.9873, 0.3316, 0.9438], ["O", 0.8879, 0.4548, 0.8647], ["O", 0.8234, 0.6839, 0.9625], ["Sr", 0.0262, 0.4691, 0.6824], ["Sr", 0.4441, 0.5399, 0.8704], ["Sr", 0.5013, 0.3236, 0.6066], ["Zr", 0.7752, 0.5546, 0.8764], ["Zr", 0.137, 0.0104, 0.6109], ["N", 0.5223, 0.8637, 0.8518], ["O", 0.7642, 0.3899, 0.6405], ["Sr", 0.0279, 0.7573, 0.726], ["Sr", 0.0011, 0.0905, 0.8183], ["O", 0.9807, 0.7106, 0.8845], ["Sr", 0.2914, 0.628, 0.8206], ["O", 0.1066, 0.8379, 0.6292], ["O", 0.0181, 0.0082, 0.8664], ["Zr", 0.7036, 0.0676, 0.7101], ["O", 0.724, 0.5534, 0.9132], ["Sr", 0.1798, 0.6684, 0.6162], ["N", 0.074, 0.4695, 0.9148], ["Sr", 0.5296, 0.3, 0.8132], ["O", 0.3263, 0.1546, 0.9621], ["Sr", 0.2421, 0.9453, 0.7982], ["O", 0.4095, 0.8438, 0.7949], ["N", 0.9089, 0.205, 0.5879], ["Zr", 0.7157, 0.4995, 0.7579], ["Sr", 0.5214, 0.682, 0.6133], ["O", 0.1878, 0.7898, 0.9621], ["Sr", 0.4269, 0.737, 0.6825], ["O", 0.8841, 0.1252, 0.7318], ["Sr", 0.3664, 0.9936, 0.9385], ["Zr", 0.7916, 0.8165, 0.6747], ["O", 0.975, 0.8905, 0.6929], ["Sr", 0.7496, 0.898, 0.7537], ["O", 0.5354, 0.0856, 0.6907], ["O", 0.2925, 0.5025, 0.758], ["O", 0.2737, 0.7665, 0.9007], ["O", 0.4699, 0.5866, 0.9176], ["Sr", 0.7629, 0.9065, 0.8714], ["Zr", 0.87, 0.3405, 0.6096], ["O", 0.573, 0.987, 0.7409], ["O", 0.238, 0.3501, 0.5855], ["Zr", 0.3491, 0.4196, 0.7258], ["Sr", 0.0691, 0.2503, 0.8818], ["O", 0.6395, 0.1609, 0.8161], ["Sr", 0.0585, 0.1474, 0.6946], ["O", 0.3571, 0.7111, 0.586], ["O", 0.5878, 0.3576, 0.8628], ["O", 0.3782, 0.4497, 0.6357], ["O", 0.3138, 0.2413, 0.7058], ["Sr", 0.9743, 0.6474, 0.9356], ["N", 0.9669, 0.9551, 0.5885], ["Zr", 0.369, 0.8891, 0.8682], ["O", 0.6503, 0.8052, 0.9663], ["Sr", 0.4178, 0.1305, 0.7331], ["O", 0.747, 0.476, 0.7953], ["O", 0.7981, 0.8753, 0.6369], ["N", 0.9174, 0.114, 0.9691], ["O", 0.7953, 0.7027, 0.7576], ["Zr", 0.1807, 0.3402, 0.6224], ["Sr", 0.8391, 0.6572, 0.6208], ["Zr", 0.654, 0.6641, 0.9382], ["O", 0.1535, 0.3825, 0.7109], ["O", 0.9321, 0.4463, 0.9656], ["Sr", 0.4981, 0.4062, 0.671], ["O", 0.2038, 0.7242, 0.6979], ["Sr", 0.2895, 0.9371, 0.6676], ["O", 0.841, 0.1703, 0.9191], ["Zr", 0.3057, 0.3753, 0.788], ["Zr", 0.6616, 0.197, 0.6577], ["N", 0.4861, 0.3865, 0.7559], ["Zr", 0.7349, 0.9974, 0.9454], ["Sr", 0.8828, 0.3372, 0.8216], ["O", 0.3079, 0.2875, 0.8909], ["O", 0.4736, 0.1602, 0.6425], ["O", 0.4725, 0.0837, 0.8952], ["Sr", 0.3427, 0.3446, 0.938], ["O", 0.715, 0.6686, 0.8572], ["N", 0.7509, 0.9298, 0.8021], ["Sr", 0.4883, 0.9929, 0.6059], ["O", 0.8677, 0.4853, 0.7382], ["O", 0.3959, 0.82, 0.641], ["Sr", 0.7618, 0.7087, 0.8093], ["O", 0.6623, 0.8944, 0.5853], ["Zr", 0.0811, 0.8748, 0.8556], ["Sr", 0.3566, 0.7827, 0.749], ["O", 0.4693, 0.5589, 0.7014], ["N", 0.6538, 0.5713, 0.5834], ["O", 0.1941, 0.489, 0.8613], ["N", 0.5724, 0.0142, 0.9609], ["O", 0.8725, 0.1649, 0.8525], ["N", 0.6834, 0.8913, 0.6943], ["Sr", 0.7293, 0.2122, 0.8812], ["O", 0.4232, 0.4889, 0.8172], ["O", 0.2667, 0.1843, 0.7969], ["O", 0.7289, 0.8554, 0.9182]]}, "definitions": "The barrier for holes is the channel's valence edge less the insulator's, and that for electrons is the insulator's conduction edge less the channel's. By our own rule, the glass's valence edge passes over one filled level for every 20 anions, which in oxides usually puts it 0.2 to 0.7 eV under the highest, and with nitrogen can put it further. Its conduction edge passes over up to as many empty levels that are spread over fewer than ten atoms.", "run_times": ["r²SCAN and HSE06 on the channel's crystal (4 atoms): 11 s on 16 vCPUs (Intel Xeon).", "melt, quench and vibrations of the glass with PET-MAD, 6 runs (102 atoms): 795 to 1,786 s each on 4 vCPUs (AMD EPYC, Intel Xeon).", "r²SCAN relaxation of the glass in the DFT code, 6 runs (102 atoms): 245 to 1,471 s each on 16 vCPUs (AMD EPYC, Intel Xeon).", "levels of the glass in the DFT code, once with HSE06 and twice with dielectric-dependent PBE0, 6 runs (102 atoms): 294 to 560 s each on 16 vCPUs (AMD EPYC, Intel Xeon).", "melt and quench of the insulator on the channel with PET-MAD, 10 runs (285 atoms): 606 to 1,648 s each on 16 vCPUs (AMD EPYC, Intel Xeon).", "r²SCAN relaxation of the stack in the DFT code, 10 runs (375 atoms): 519 to 2,625 s each on 16 vCPUs (AMD EPYC, Intel Xeon)."]}